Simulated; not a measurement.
{"formula": "CsH5I2O6F4", "space_group": "P2_1/c", "property": "electric field gradients and quadrupole couplings", "method": {"name": "r²SCAN", "program": "dft", "known_error": "In our tests on 74 crystals, 83 quadrupole couplings of various elements lay typically 10% from the measured ones, and within 25% four times in five, though small ones can be far off."}, "notes": ["The gradients are for atoms at rest. Vzz is the tensor's principal value of largest size. A coupling is the size of eQVzz/h, for the isotope's tabulated quadrupole moment Q (Stone, IAEA, INDC(NDS)-0833, 2021). A site's number counts its element's sites in the structure's order.", "Spin–orbit coupling is left out, which can move the gradients at and beside I. In our tests it moved some heavy elements' by next to nothing, and Bi's in Bi₂Se₃ by over half.", "Our tests had no ²H. Where water or a CH₃, NH₃ or NH₄ group turns, a measured coupling is an average, and can be far smaller.", "The remaining notes are on the crystal's structure and ground state.", "The gap in r²SCAN is typically 20 to 30% too narrow, by our tests.", "With spin–orbit coupling a gap in r²SCAN is usually too narrow, so it needn't be nearer the real one than the gap without."], "values": {"sites": {"Cs": {"Vzz_1e21_V_per_m2": 4.96, "asymmetry": 0.68, "isotope": "133Cs", "quadrupole_coupling_size_MHz": 0.411, "highest_NQR_line_MHz": 0.084}, "H1": {"Vzz_1e21_V_per_m2": -0.32, "asymmetry": 0.7, "isotope": "2H", "quadrupole_coupling_size_MHz": 0.022, "highest_NQR_line_MHz": 0.021}, "H2": {"Vzz_1e21_V_per_m2": 2.86, "asymmetry": 0.1, "isotope": "2H", "quadrupole_coupling_size_MHz": 0.197, "highest_NQR_line_MHz": 0.153}, "H3": {"Vzz_1e21_V_per_m2": 2.95, "asymmetry": 0.1, "isotope": "2H", "quadrupole_coupling_size_MHz": 0.204, "highest_NQR_line_MHz": 0.158}, "I": {"Vzz_1e21_V_per_m2": -68.0, "asymmetry": 0.79, "Vzz_axis": "at 46° to its shortest bond (to O)", "isotope": "127I", "quadrupole_coupling_size_MHz": 1132, "highest_NQR_line_MHz": 310}, "O1": {"Vzz_1e21_V_per_m2": -11.7, "asymmetry": 0.64, "isotope": "17O", "quadrupole_coupling_size_MHz": 7.21, "highest_NQR_line_MHz": 2.02}, "O2": {"Vzz_1e21_V_per_m2": 15.3, "asymmetry": 0.06, "isotope": "17O", "quadrupole_coupling_size_MHz": 9.49, "highest_NQR_line_MHz": 2.84}, "O3": {"Vzz_1e21_V_per_m2": 14.6, "asymmetry": 0.18, "isotope": "17O", "quadrupole_coupling_size_MHz": 9.04, "highest_NQR_line_MHz": 2.7}, "F1": {"Vzz_1e21_V_per_m2": 13.6, "asymmetry": 0.06}, "F2": {"Vzz_1e21_V_per_m2": 13.6, "asymmetry": 0.05}}}, "structure": {"cell": {"a": 4.501, "b": 7.914, "c": 13.92, "beta": 91.22}, "sites": [["Cs", "2a", 0, 0, 0], ["H", "2c", 0, 0, 0.5], ["H", "4e", 0.1696, 0.0751, 0.3933], ["H", "4e", 0.1878, 0.5778, 0.1048], ["I", "4e", 0.4859, 0.1892, 0.7058], ["O", "4e", 0.0044, 0.5992, 0.0659], ["O", "4e", 0.095, 0.2181, 0.7033], ["O", "4e", 0.486, 0.0273, 0.3363], ["F", "4e", 0.4824, 0.0947, 0.8396], ["F", "4e", 0.5091, 0.241, 0.0678]], "relaxed_in": "r²SCAN", "starting_structure": "a measured one from the Crystallography Open Database"}, "ground_state": {"method": "r²SCAN", "program": "dft", "energy_above_hull_meV_per_atom": 0, "magnetic_order": "none"}, "notes_on_the_results": {"notes": ["By Löwdin's projections, I's p orbital along the axis of Vzz holds 1.11 electrons, and the two across it 0.79 each on average. These counts move charge from anions to cations, so they compare only between sites with like neighbours, and to about 0.03 electron. In our tests such counts followed large changes of a gradient, but not always those of about 10%."]}, "run_times": {"this_property": ["r²SCAN single point with electric field gradients (36 atoms, 84 k-points): 12 s on 16 vCPUs (AMD EPYC).", "r²SCAN single point (36 atoms, 84 k-points): 25 s on 16 vCPUs (AMD EPYC).", "Together these used 9.9 vCPU-minutes."]}}